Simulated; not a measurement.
{"formula": "Nd2CuO4", "space_group": "I4/mmm", "property": "relaxed structure and ground state", "method": {"name": "optB88-vdW", "program": "VASP 6.6.1", "in_general": "The crystal is relaxed with density functional theory in VASP, a plane-wave PAW code, using optB88-vdW, a nonlocal van der Waals functional, with spin. DFT starts from a learned potential's guess (PET-MAD or PET-OMat) where that lies near the starting structure, and from the starting structure too where the guess goes far. A few collinear magnetic orders are tried wherever a moment survives, and the relaxation keeps the starting symmetry unless such an order lowers it. All this is at 0 K, for perfectly ordered crystals, without zero-point energy, spin–orbit coupling or a Hubbard U. VASP gives the energies, forces and stresses, and our own optimiser moves the atoms and the cell, with the stress corrected for the finite cutoff.", "caveats": ["Holding 4f in the core can leave false steps in formation energy against La and Lu, which keep it in the valence. We haven't measured them in optB88-vdW. A frozen 4f shell overstates the lanthanides' contraction. In our r²SCAN tests against measured cells, insulators' volumes were typically 2% too large with Pr or Nd and 1 to 2% too small with Dy to Tm, against 0.5% too large with Y, La or Lu.", "The ground state's runs didn't search the filling of the open d or f shell, so a state of lower energy, perhaps with a gap, may have been missed.", "Our PAW files hold the 4f electrons of Nd in the core, as those of a trivalent ion, so its 4f moments and levels are left out unless a method treats that shell by name."]}, "notes": ["Nd is calculated as trivalent, with its 4f electrons held in the core, so their moment and levels are left out.", "Holding 4f in the core can leave false steps in formation energy against La and Lu, which keep it in the valence. We haven't measured them in optB88-vdW. A frozen 4f shell overstates the lanthanides' contraction. In our r²SCAN tests against measured cells, insulators' volumes were typically 2% too large with Pr or Nd and 1 to 2% too small with Dy to Tm, against 0.5% too large with Y, La or Lu."], "values": {"volume_Å3_per_atom": 13.82, "density_g_per_cm3": 7.14, "formation_energy_eV_per_atom": -2.831, "band_gap_eV": 0.0, "magnetic_order_without_4f_moments": "ferromagnetic", "net_spin_moment_without_4f_moments_μB_per_formula_unit": 0.1, "largest_atomic_spin_moment_without_4f_moments_μB": 0.06}, "structure": {"cell": {"a": 3.97, "c": 12.277}, "sites": [["Nd", "4e", 0, 0, 0.3508], ["Cu", "2a", 0, 0, 0], ["O", "4c", 0, 0.5, 0], ["O", "4d", 0, 0.5, 0.25]], "relaxed_in": "optB88-vdW", "starting_structure": "a measured one from the Crystallography Open Database", "before_relaxation": {"space_group": "I4/mmm", "cell": {"a": 3.949, "c": 12.187}, "sites": [["Nd", "4e", 0, 0, 0.3511], ["Cu", "2a", 0, 0, 0], ["O", "4c", 0, 0.5, 0], ["O", "4d", 0, 0.5, 0.25]]}}, "measured": ["Measured at 293 K: a = 3.949 Å and c = 12.187 Å (Makarova et al., Acta Crystallographica B, 1996; COD 2101454). The relaxed volume is 1.8% larger. In the measured cell, the relaxed fractional coordinates put every atom within 0.01 Å of its measured place."], "notes_on_the_results": {"notes": ["Relaxed Nd₂CuO₄: space group I4/mmm, 7 atoms in the primitive cell, 13.82 Å³ per atom, 7.14 g/cm³", "Neighbours: Nd has 8 O (4 at 2.34 and 4 at 2.70 Å) [NdO₈ cube]. Cu has 4 O at 1.98 Å [CuO₄ square]. O1 has 2 Cu at 1.98 Å (180° apart) and 4 Nd at 2.70 Å. O2 has 4 Nd at 2.34 Å. The shortest Nd–Cu distance is 3.35 Å, Nd–Nd 3.66 Å and Cu–Cu 3.97 Å.", "Formation energy: −2.831 eV per atom, from double hcp Nd (space group P6_3/mmc), fcc Cu (space group Fm-3m) and O₂ molecules.", "Magnetism: undecided, since the lowest states are too close to rank with confidence. The results here are for one of them, which is ferromagnetic, with a net moment of 0.10 μB per formula unit (μ₀M = 0.011 T). The pairs that O bridges at over 140° are Cu–O–Cu at 3.97 Å (180°). The moments within atomic spheres, whose radii are about 0.4 of each atom's shortest bond and so grow with it, are Cu 0.06 μB. Nd's 4f moment is left out, since its 4f electrons are held in the core.", "No state is clearly lower than this one, of those found from five collinear starts. On the structure relaxed from parallel spins, rougher runs with fewer k-points give the states these energies in meV per Cu, by the share of Cu–Cu pairs that are opposed: all at 3.97 Å (0.2 μB on Cu), −9.0; parallel (0.2 μB on Cu), −7.8; no moments, 0. With the full k-points, and relaxed only where that promised a gain, the best other state lies 0.2 meV per Cu lower. That is within these runs' error, and here parallel spins are shown.", "Band gap (optB88-vdW): none, so it is a metal. The density of states at the Fermi level, averaged over about 0.1 eV, is 0.11 per eV per atom. Its spin polarisation is 5%, in favour of the minority spin."]}, "run_times": {"this_calculation": ["VASP, optB88-vdW single point, 14 runs: from 18 s (7 atoms, 200 k-points, light settings) to 4.8 min (14 atoms, 256 k-points, spin-polarised) on 16 vCPUs (AMD EPYC), summing to 20 min.", "The learned potential PET-OMat, finite-difference Hessian to precondition DFT's relaxation (7 atoms): 8 s on 4 vCPUs (Intel Xeon).", "VASP, optB88-vdW relaxation (7 atoms, 243 k-points, 3 steps): 1.8 min on 16 vCPUs (Intel Xeon).", "VASP, optB88-vdW single point with band energies (7 atoms, 512 k-points, bands at 127 k-points, spin-polarised): 2.1 min on 16 vCPUs (Intel Xeon).", "Together these used 6.4 vCPU-hours."]}}